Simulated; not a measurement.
{"formula": "PrGaO3", "space_group": "Pnma", "property": "surface energy and band edges", "of": {"face": "(1 2 1)", "termination": "4 O, with O at 0.76 Å beneath it as cut"}, "method": {"name": "r²SCAN on a slab", "program": "our DFT code"}, "notes": ["The slab is bare and stoichiometric. A learned potential (PET-OMat) chose its cut and starting positions, from which r²SCAN relaxed it.", "The remaining notes are on the crystal's structure and ground state.", "Pr is calculated as trivalent, with its 4f electrons held in the core, so their moment and levels are left out. Its PAW file is pslibrary's, regenerated with an added f projector that was set by agreement with VASP.", "Pr's filled 4f level can really lie above the anions' bands, and narrow the gap greatly.", "The gap in r²SCAN is usually too narrow, unless a real 4f level lies inside it."], "caution": "Some of these results are doubtful; see the notes after them.", "structure": {"cell": {"a": 5.505, "b": 7.757, "c": 5.477}, "sites": [["Pr", "4c", 0.0358, 0.25, 0.4913], ["Ga", "4a", 0, 0, 0], ["O", "4c", 0.4863, 0.25, 0.5746], ["O", "8d", 0.2178, 0.5403, 0.7187]], "relaxed_in": "r²SCAN", "starting_structure": "a calculated one from the Materials Project", "slab": {"atoms": 80, "thickness_A": 11.0, "surface_cell": {"a": 7.77, "b": 10.98, "gamma": 90.2}}}, "values": {"surface_energy_J_per_m2": null, "ionisation_energy_eV": null, "electron_affinity_eV": null}, "ground_state": {"method": "r²SCAN", "program": "our DFT code", "energy_above_hull_meV_per_atom": 0, "magnetic_order_without_4f_moments": "none"}, "notes_on_the_results": {"notes": ["More than 3.5 Å below the face, neighbouring atoms move 0.5 Å against each other as the slab relaxes, so it may no longer be a piece of this crystal. So its figures are unreliable, and none is given as a value.", "The cut breaks 16.4 Pr–O (2.43 to 3.06 Å) and 9.4 Ga–O (1.98 to 1.99 Å) bonds per nm², besides 4.7 Pr–O (3.11 Å) contacts, for the two new faces together.", "The remaining notes are on the crystal's structure and ground state.", "Only estimates put some other structures of this formula higher, so one may still be lower. They rest partly on a stored DFT result in VASP's r²SCAN, shifted by a fit to the scale of our DFT code's r²SCAN, and partly on structures that a learned potential relaxed, and DFT didn't."], "on_the_method": {"known_error": "None applies, since it gives no value."}}, "run_times": {"this_property": ["The learned potential PET-OMat, first guess at the structure, which DFT may not use (20 atoms): 8 s on 4 vCPUs (Intel Xeon).", "The learned potential PET-OMat, screening and relaxations of candidate slabs, 3 runs (at most 128 atoms): from 74 s (1 face) to 11 min (12 faces) on 16 vCPUs (AMD EPYC), summing to 14 min.", "Our DFT code, r²SCAN relaxation in a fixed cell (80 atoms, 6 k-points, cell with vacuum, 7 steps): 5 s on one H100 GPU.", "Our DFT code, r²SCAN relaxation in a fixed cell, 2 runs (40 atoms, 9 k-points, cell with vacuum): 1.7 min (8 steps) and 2.3 min (7 steps) on 4 vCPUs (Intel Xeon).", "Our DFT code, r²SCAN single point (80 atoms, 6 k-points, cell with vacuum): 4 s on one H100 GPU.", "Our DFT code, r²SCAN single point, 5 runs: from 7 s (20 atoms, 60 k-points) to 44 s (40 atoms, 12 k-points, cell with vacuum) on 4 vCPUs (Intel Xeon 6975P-C), summing to 1.9 min.", "Our DFT code, r²SCAN relaxation in a fixed cell, 2 runs (60 atoms, 9 k-points, cell with vacuum, 7 steps): 31 to 33 s each on 16 vCPUs (AMD EPYC).", "Our DFT code, r²SCAN single point, 2 runs (60 atoms, 12 k-points, cell with vacuum): 22 to 24 s each on 16 vCPUs (AMD EPYC).", "Our DFT code, r²SCAN single point, 2 runs (40 atoms, 6 k-points, cell with vacuum): 27 to 31 s each on 4 vCPUs (AMD EPYC).", "Our DFT code, r²SCAN single point with band energies, 2 runs (60 atoms, 12 k-points, bands at 22 k-points, cell with vacuum): 47 to 55 s each on 16 vCPUs (AMD EPYC).", "Our DFT code, r²SCAN single point with band energies, 2 runs (20 atoms, bands at 1 k-point): 10 s (24 k-points) and 11 s (32 k-points) on 4 vCPUs (AMD EPYC).", "Our DFT code, HSE06 single point with band energies (20 atoms, 24 k-points, bands at 2 k-points): 55 s on 16 vCPUs (AMD EPYC).", "Our DFT code, HSE06 single point, 2 runs (40 atoms, 6 k-points, cell with vacuum): 6.9 to 7.0 min each on 16 vCPUs (AMD EPYC).", "Together these used 9.0 vCPU-hours and 9 s of an H100.", "These runs were for 3 cuts of its faces together."]}}